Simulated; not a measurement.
{"formula": "USi2", "space_group": "I4_1/amd", "property": "relaxed structure and ground state", "method": {"name": "vdW-DF3-opt2", "program": "VASP 6.6.1", "in_general": "The crystal is relaxed with density functional theory in VASP, a plane-wave PAW code, using vdW-DF3-opt2, a nonlocal van der Waals functional, with spin. DFT starts from a learned potential's guess (PET-MAD or PET-OMat) where that lies near the starting structure, and from the starting structure too where the guess goes far. A few collinear magnetic orders are tried wherever a moment survives, and the relaxation keeps the starting symmetry unless such an order lowers it. All this is at 0 K, for perfectly ordered crystals, without zero-point energy, spin–orbit coupling or a Hubbard U. VASP gives the energies, forces and stresses, and our own optimiser moves the atoms and the cell, with the stress corrected for the finite cutoff.", "caveats": ["The moments on uranium are the spins alone, without the orbital moment, which opposes the spin and is usually as large or larger. The real moments on uranium, and their order, may be quite different, and in many such metals they vanish.", "Spin–orbit coupling, which is left out, splits the 5f bands of uranium, and DFT can miss strong correlation in them, so the real states at the Fermi level may be quite different.", "A partly filled f shell can have several states, which VASP didn't search, so this one may not be the lowest. We haven't tested this functional against measurements on such crystals.", "Real samples usually lack some of their Si. This is the ideal structure, with none missing."]}, "notes": ["The moments on uranium are the spins alone, without the orbital moment, which opposes the spin and is usually as large or larger. The real moments on uranium, and their order, may be quite different, and in many such metals they vanish.", "Uranium has no stable isotope, so this crystal is radioactive.", "A partly filled f shell can have several states, which VASP didn't search, so this one may not be the lowest. We haven't tested this functional against measurements on such crystals."], "caution": "Some of these results are doubtful; see the notes after them.", "values": {"volume_Å3_per_atom": 17.84, "density_g_per_cm3": 9.13, "formation_energy_eV_per_atom": -0.303, "band_gap_eV": 0.0, "magnetic_order": "antiferromagnetic", "net_spin_moment_μB_per_formula_unit": 0.0, "largest_atomic_spin_moment_μB": 1.65}, "structure": {"origin_choice": 2, "cell": {"a": 3.887, "c": 14.169}, "sites": [["U", "4a", 0, 0.75, 0.125], ["Si", "8e", 0, 0.25, 0.2932]], "relaxed_in": "vdW-DF3-opt2", "starting_structure": "a calculated one from the Materials Project", "before_relaxation": {"space_group": "I4_1/amd", "origin_choice": 2, "cell": {"a": 3.86, "c": 14.062}, "sites": [["U", "4a", 0, 0.75, 0.125], ["Si", "8e", 0, 0.25, 0.2934]]}}, "notes_on_the_results": {"notes": ["Relaxed USi₂: space group I4_1/amd, 6 atoms in the primitive cell, 17.84 Å³ per atom, 9.13 g/cm³", "Neighbours: U has 12 Si (8 at 2.98 and 4 at 3.08 Å). Si has 3 Si (2 at 2.30 and 1 at 2.32 Å) and 6 U (4 at 2.98 and 2 at 3.08 Å). The shortest U–U distance is 3.89 Å.", "Formation energy: −0.303 eV per atom, from α-U (space group Cmcm) and Si (space group Fd-3m).", "Magnetism: antiferromagnetic, with no net moment. Spins are parallel out to 3.89 Å, and opposed in all of the U–U pairs at 4.04 Å and in none at 5.50 Å. The spins form alternating (001) layers, 3.5 Å apart. The moments within atomic spheres, whose radii are about 0.4 of each atom's shortest bond and so grow with it, are U ±1.65 μB.", "This is the lowest state found from seven collinear starts. On the structure relaxed from parallel spins, rougher runs with fewer k-points give the states these energies in meV per U, by the share of U–U pairs that are opposed: this order (none at 3.88 Å and all at 4.03 Å), −82; all at 3.88 Å and half at 4.03 Å, −65; half at 3.88 Å and 3/4 at 4.03 Å, −53; none at 3.88 Å and half at 4.03 Å, −28; parallel (1.3 μB on U), 0. With each relaxed and with the full k-points, this state lies 84 meV per U below parallel spins. The list leaves out further states, from −23 up.", "The fillings of the 5f orbitals in these states weren't compared, so some of the difference between them may not be a coupling of the spins. A test from parallel spins can end in the filling that they have here, and so can't rule that out.", "Band gap (vdW-DF3-opt2): none, so it is a metal. The density of states at the Fermi level, averaged over about 0.1 eV, is 1.19 per eV per atom. Spin–orbit coupling, which is left out, splits the 5f bands of uranium, and DFT can miss strong correlation in them, so the real states at the Fermi level may be quite different."]}, "run_times": {"this_calculation": ["VASP, vdW-DF3-opt2 single point, 12 runs: from 21 s (6 atoms, 75 k-points, spin-polarised, light settings) to 2.6 min (12 atoms, 144 k-points, spin-polarised, light settings) on 16 vCPUs, summing to 15 min.", "The learned potential PET-OMat, finite-difference Hessian to precondition DFT's relaxation, 2 runs (6 atoms): 10 to 14 s each on 4 vCPUs (AMD EPYC).", "VASP, vdW-DF3-opt2 relaxation, 2 runs (6 atoms, spin-polarised, 4 steps): 2.9 min (400 k-points) and 3.5 min (243 k-points) on 16 vCPUs (AMD EPYC).", "VASP, vdW-DF3-opt2 single point with band energies (6 atoms, 400 k-points, bands at 127 k-points, spin-polarised): 94 s on 16 vCPUs (Intel Xeon).", "Together these used 6.0 vCPU-hours."]}}